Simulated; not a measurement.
{"formula": "InMoO4", "space_group": "Cmmm", "property": "vacancy", "of": {"defect": "O vacancy", "site": ["O", "4i", 0, 0.3165, 0], "charge": 0}, "method": {"name": "r²SCAN+U (U = 2.7 eV on Mo) supercell, relaxed in a fixed cell", "program": "dft", "known_error": ""}, "notes": ["It is in a ferromagnetic supercell of 96 atoms that repeats every 11.5 Å.", "With a U, the energy of elemental O has a shift that is fitted to measured formation enthalpies.", "In the compound the chemical potential of O is at most its element's, and wherever it is lower, the vacancy costs less by as much.", "Only the neutral defect was calculated, though in a crystal with a gap a charged one may cost less.", "An element's sites are numbered in the order in which the structure lists them.", "The remaining notes are on the crystal's structure and ground state.", "The gap in r²SCAN+U may be too narrow, but a U on Mo or W can also open a gap in a crystal that is really a metal.", "r²SCAN+U can choose the wrong magnetic order, or give one to a crystal that really has none.", "A U can give moments to a compound with one d electron that really has none, as it does the metal SrVO₃, and VO₂, whose ions really pair."], "caution": "The crystal's structure or ground state is in some doubt; see the notes after the results.", "structure": {"cell": {"a": 6.645, "b": 6.781, "c": 3.209}, "sites": [["In", "2a", 0, 0, 0], ["Mo", "2c", 0.5, 0, 0.5], ["O", "4h", 0.2156, 0, 0.5], ["O", "4i", 0, 0.3165, 0]], "relaxed_in": "r²SCAN+U (U = 2.7 eV on Mo)", "starting_structure": "a calculated one from the Alexandria database"}, "values": {"formation_energy_with_its_atom_put_in_its_element_eV": 4.6, "element_as": "O₂'s fitted energy", "change_of_net_moment_muB": 2.0}, "ground_state": {"method": "r²SCAN+U", "program": "dft", "energy_above_hull_meV_per_atom": 8, "magnetic_order": "ferromagnetic", "kind_of_order_is_decided_in_this_method": false}, "notes_on_the_results": {"notes": ["Of the sites that DFT relaxed, the cheapest is O2.", "Relaxing moves the nearest atoms: 2 Mo by 0.23 Å outwards on average; 1 In by 0.18 Å outwards.", "The crystal's gap in r²SCAN+U is 1.59 eV, and the vacancy leaves 2.0 electrons in it, about 0.6 eV above the valence band.", "Taken as a simple anion's, the vacancy frees two electrons. A U can hold them on single atoms, so relaxations were started with them on chosen atoms, and with none chosen. In the lowest, they go mainly to 1 Mo at 4.3 Å and 1 Mo at 5.0 Å from the empty site. The moment within those atoms' spheres is 1.1 μB, against 0.6 in the crystal. Of the four starts, one ended in that state. The start on 2 Mo at 2.0 Å ended with them on 2 Mo at 2.0 Å, 0.20 eV higher. The start on 2 Mo at 4.3 Å ended with them on 2 Mo at 4.3 Å, 0.05 eV higher. The start with none chosen ended with them on 2 Mo at 5.0 Å, 0.25 eV higher. Other placements may be lower.", "A learned potential (PET-OMat) gave DFT its first guesses. It also pushed the atoms around this vacancy to look for other minima, and the lowest that it reached in that way led DFT to a higher form. Also relaxed: O2 from a pushed guess, 0.15 eV higher (its largest move is In's 0.80 Å and its shortest new contact is In–Mo at 3.14 Å); O1, 0.18 eV higher (its largest move is Mo's 0.11 Å and its highest filled level lies about 0.7 eV above the valence band).", "The remaining notes are on the crystal's structure and ground state.", "The magnetic order is undecided, since the lowest states are too close to rank with confidence.", "The gap depends on the order: in r²SCAN+U and on the same k-points, another state, with opposed spins and no net moment, has a gap that is 0.22 eV wider.", "A U works against bonds between atoms of Mo or W, and favours moments in their place. In this crystal, atoms of Mo or W have moments, and their polyhedra share edges or faces. Not all such neighbours really bond. But if these do, their moments, their couplings and the gap may be false, and a form with shorter bonds may be more stable. An oxide may also seem much more stable than it is: of 36 with such moments, the U lowered the energy above the hull in 28, and by over 100 meV per atom in 11."]}, "run_times": {"this_property": ["The learned potential PET-OMat, relaxations of a supercell with a vacancy (95 atoms, 2 defect positions): 57 s on 16 vCPUs (AMD EPYC).", "r²SCAN+U relaxation in a fixed cell, 11 runs (4 k-points, spin-polarised): from 67 s (96 atoms, 6 steps) to 3.7 min (95 atoms, 12 steps) on 16 vCPUs (AMD EPYC), summing to 23 min.", "r²SCAN+U single point, 2 runs (6 atoms, spin-polarised): 7 s (64 k-points) and 10 s (256 k-points) on 4 vCPUs (AMD EPYC).", "r²SCAN+U single point, 2 runs (16 k-points, spin-polarised): 2.0 min (96 atoms) and 2.2 min (95 atoms) on 16 vCPUs (AMD EPYC).", "Together these used 7.5 vCPU-hours.", "Its runs, timed or not, include those on the perfect crystal, but not any shared ones behind its element's energy."]}}